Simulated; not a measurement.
{"material": "amorphous SiO₂/largely crystalline HfO₂ with an oxide layer of 75% Zr and 25% Nb", "family": "dipole layers between amorphous silica and largely crystalline hafnia", "design": {"dopant": "Nb", "codopant": "Zr", "share": 75}, "added_cations_1e14_per_cm2": {"Nb": 1.81, "Zr": 5.44}, "method": "Learned potentials made this structure. NEP89 quenched the two films, and PET-MAD relaxed them, and then, with every mass set to 25 u, melted the middle of the stack at 5000 K, held it at 3200 K for 4.5 ps, cooled it to 1400 K in 9 ps and then to 100 K, and relaxed it. r²SCAN at 500 eV (PAW, Γ point, dipole correction) then relaxed it for up to 12 steps, towards 0.12 eV/Å. Atoms tagged 0 stayed where the potentials put them, and those tagged 2 moved as one body. The undoped stacks' and crystalline oxides' values were calculated beforehand in the DFT code, with the same PAW files. A threshold shift is the vacuum step of a blank, which is the same stack with a layer of HfO₂, less this stack's.", "check_against_measurements": "This method missed its check: for six elements, differences between mean shifts were 0.32 V off, where 0.25 was allowed and predicting no change gives 0.44. That supports a large change's direction, and not its size. The other quantities are unchecked. No measured shift was compared for Nb. No measured shift was compared for Zr.", "limits": "There is no silicon channel, gate metal or fixed charge, and the layer was put at the interface by hand. The potentials have no explicit long-range electrostatics. PET-MAD's energies favour large dipoles more than r²SCAN's do, so it probably exaggerates differences between layers. The slab's free faces can set its gap. The melt's height is fixed by an assumed volume for each oxide, which the added thickness mostly repeats.", "note": "This is one small glass. Its step scatters from glass to glass by 0.6 to 1.2 V, depending on the layer, so only the mean of many is a prediction. A state's shares are as the DFT code divides it among the atoms, and another division would give other shares.", "zero_of_the_shifts": "The blank only adds HfO₂ to HfO₂, which should shift nothing, yet its vacuum step lies 0.26 ± 0.05 V from that of the stack with no layer, for an unknown cause. So the zero of these shifts is unsure by about that much, and those from the blank were mostly more negative than the measured ones. This layer's mean shift is negative from the blank and positive from the stack with no layer, so the calculation doesn't show which way it moves a threshold.", "threshold_shift_of_all_cells_V": {"mean": -0.087, "standard_error": 0.065, "cells": 128, "mean_from_the_stack_with_no_layer": 0.178}, "r2SCAN": {"vacuum_step_hafnia_less_silica_eV": 0.14, "slab_gap_eV": 2.996, "highest_filled_state_shares": {"Si": 0.0, "O": 0.95, "Hf": 0.05, "Nb": 0.0, "Zr": 0.0}, "lowest_empty_state_shares": {"Si": 0.0, "O": 0.32, "Hf": 0.03, "Nb": 0.6, "Zr": 0.04}, "threshold_shift_V": -0.536, "largest_force_left_eV_per_angstrom": 0.076, "dopants": {"Nb": {"effective_coordination_number": 5.09, "oxygen_bond_angstrom": 1.961, "share_of_its_oxygens_on_Si": 0.1, "share_of_its_oxygens_on_Hf": 0.7}, "Zr": {"effective_coordination_number": 5.03, "oxygen_bond_angstrom": 2.077, "share_of_its_oxygens_on_Si": 0.52, "share_of_its_oxygens_on_Hf": 0.32}}, "Si_O_Si_bridges": 39, "oxygens_on_one_Si": 18, "O_O_bonds": 0}, "structure_from_the_learned_potentials": {"cell_angstrom": [10.5, 10.5, 30.0], "elements": "Si O O Si Si Si Si O O Si Si O Si O O O O O O Si O O Si O O O O Si O Si O Si O O O O O O Si O O O Si O Si O Si Si O Si O Si Si O O Si O O O O O O O Si O Si O O O O O O O O O O Hf O O O O O O Hf Hf O Hf Hf Hf Hf O Hf O O Hf Hf Hf O O O O O O Hf Hf O O O O O O O Hf O O Hf O O O O O Hf O Hf O O O O O O O Hf O Hf O Hf Hf O O O Hf O Hf Hf O O O Nb Zr O Zr O Zr O O O O O O Zr O Nb O O Zr O O O Zr", "tags": "1110011111001010100011011001101010001010101110000111001010011011011101011112112112111111121112112111212211211121221112212111221212211211211122111111111111111111111111111", "positions_angstrom": [[2.926, 7.766, 15.189], [2.515, 5.921, 9.478], [4.213, 7.271, 11.421], [3.596, 3.694, 6.471], [5.059, 10.08, 8.29], [9.24, 3.254, 11.781], [6.177, 9.825, 14.64], [1.563, 7.994, 16.08], [4.299, 2.888, 15.016], [4.93, 0.114, 17.24], [6.963, 6.134, 8.058], [6.933, 4.547, 8.348], [10.192, 9.143, 10.575], [4.485, 0.013, 5.08], [8.587, 3.645, 10.35], [4.47, 0.942, 7.594], [5.04, 0.183, 13.925], [0.477, 1.61, 7.738], [4.698, 9.013, 7.143], [1.615, 8.083, 6.929], [10.341, 3.764, 14.958], [10.35, 5.961, 9.196], [4.222, 6.594, 6.423], [2.811, 1.274, 13.292], [1.235, 5.953, 11.675], [10.227, 4.294, 7.08], [6.672, 10.283, 8.457], [4.601, 8.796, 11.002], [5.83, 4.874, 11.808], [5.058, 1.201, 6.077], [8.872, 4.576, 12.711], [3.952, 9.093, 5.679], [10.17, 10.442, 9.595], [4.401, 7.62, 5.143], [2.312, 8.982, 5.72], [0.42, 6.954, 6.857], [5.775, 8.304, 14.85], [8.428, 6.353, 7.355], [2.937, 4.361, 9.2], [5.656, 6.439, 7.166], [10.254, 9.682, 12.1], [4.059, 3.789, 8.018], [3.552, 10.337, 13.398], [2.812, 9.26, 14.386], [7.418, 3.324, 9.289], [4.502, 2.638, 5.626], [7.608, 0.792, 7.558], [0.862, 3.185, 7.555], [8.03, 2.126, 8.43], [7.347, 7.805, 10.765], [3.749, 9.743, 16.626], [1.1, 6.467, 10.132], [9.959, 5.845, 7.596], [2.048, 3.235, 6.454], [8.764, 8.424, 10.347], [10.395, 0.1, 7.991], [6.854, 6.937, 9.471], [1.39, 3.783, 8.981], [3.802, 5.15, 5.822], [4.292, 9.475, 9.56], [3.686, 9.719, 11.944], [8.996, 0.065, 7.129], [4.815, 2.584, 12.428], [5.2, 3.512, 11.184], [0.916, 9.347, 7.73], [3.631, 2.666, 13.544], [6.111, 2.778, 10.103], [6.218, 8.928, 11.118], [6.688, 1.162, 6.242], [0.902, 8.089, 10.238], [2.917, 7.122, 7.338], [1.985, 4.795, 17.006], [3.498, 10.315, 20.754], [7.473, 7.494, 18.626], [1.262, 0.999, 20.587], [6.71, 0.307, 24.92], [2.809, 2.921, 16.604], [5.53, 10.101, 18.644], [8.64, 6.084, 23.28], [7.206, 4.738, 19.751], [6.292, 0.006, 16.204], [9.904, 4.043, 22.538], [9.478, 3.649, 17.633], [10.37, 0.316, 19.174], [9.459, 7.533, 19.122], [10.245, 9.732, 15.147], [3.638, 5.912, 17.947], [6.04, 6.45, 19.934], [0.231, 2.49, 21.63], [5.238, 5.884, 23.789], [7.34, 3.749, 14.685], [5.531, 2.386, 22.001], [10.436, 0.864, 17.244], [3.551, 9.475, 23.748], [6.91, 10.308, 20.096], [10.314, 5.939, 21.963], [7.577, 7.662, 22.574], [6.538, 1.919, 20.188], [1.848, 2.583, 18.332], [4.202, 1.545, 17.639], [6.623, 4.885, 24.763], [9.086, 7.526, 21.19], [0.343, 7.584, 23.044], [5.47, 9.926, 23.729], [2.738, 8.434, 19.668], [4.536, 7.593, 18.833], [7.384, 2.75, 22.83], [6.162, 6.157, 21.973], [4.204, 5.227, 19.924], [3.342, 7.71, 21.356], [1.962, 2.547, 22.664], [6.548, 8.419, 20.896], [2.715, 0.618, 22.492], [6.036, 7.954, 23.9], [2.015, 6.666, 18.881], [8.69, 10.351, 16.665], [2.713, 6.697, 13.975], [6.356, 0.339, 22.112], [4.596, 4.17, 22.766], [8.915, 9.963, 20.369], [3.484, 6.615, 24.292], [3.029, 4.373, 21.386], [10.093, 5.724, 19.918], [3.025, 1.294, 19.383], [8.519, 9.341, 23.191], [9.863, 0.875, 22.635], [7.028, 3.28, 17.077], [8.875, 2.471, 24.869], [10.034, 6.357, 17.476], [1.811, 5.71, 22.257], [4.431, 1.361, 23.316], [0.602, 4.631, 18.51], [9.942, 9.074, 17.84], [8.153, 0.999, 23.75], [0.656, 8.74, 20.175], [10.163, 9.302, 22.007], [8.277, 4.126, 23.965], [1.965, 1.432, 15.64], [1.316, 3.914, 20.362], [9.538, 2.266, 19.925], [2.434, 7.742, 23.047], [1.429, 9.674, 22.796], [7.817, 3.025, 19.056], [6.359, 7.517, 16.682], [0.333, 3.349, 11.954], [3.746, 4.033, 10.595], [7.601, 10.003, 13.91], [5.866, 4.435, 15.999], [10.036, 7.527, 15.843], [1.976, 10.182, 18.464], [9.332, 0.249, 13.457], [8.057, 0.682, 18.36], [3.831, 5.75, 12.642], [3.997, 7.074, 16.219], [5.836, 5.778, 17.548], [8.775, 1.442, 15.314], [2.674, 4.008, 13.294], [10.093, 6.414, 14.271], [8.766, 1.84, 12.397], [0.564, 4.884, 13.249], [4.377, 4.091, 17.154], [8.843, 3.224, 15.82], [7.162, 6.018, 15.537], [7.515, 7.011, 12.165], [1.55, 10.21, 16.392], [8.139, 8.412, 16.174], [3.887, 2.51, 20.749], [5.181, 5.331, 14.176], [7.178, 5.542, 13.384]]}, "structure_after_r2SCAN": {"cell_angstrom": [10.5, 10.5, 30.0], "elements": "Si O O Si Si Si Si O O Si Si O Si O O O O O O Si O O Si O O O O Si O Si O Si O O O O O O Si O O O Si O Si O Si Si O Si O Si Si O O Si O O O O O O O Si O Si O O O O O O O O O O Hf O O O O O O Hf Hf O Hf Hf Hf Hf O Hf O O Hf Hf Hf O O O O O O Hf Hf O O O O O O O Hf O O Hf O O O O O Hf O Hf O O O O O O O Hf O Hf O Hf Hf O O O Hf O Hf Hf O O O Nb Zr O Zr O Zr O O O O O O Zr O Nb O O Zr O O O Zr", "tags": "1110011111001010100011011001101010001010101110000111001010011011011101011112112112111111121112112111212211211121221112212111221212211211211122111111111111111111111111111", "positions_angstrom": [[2.74, 7.838, 15.144], [2.483, 5.938, 9.469], [4.146, 7.269, 11.391], [3.596, 3.694, 6.471], [5.059, 10.08, 8.29], [9.15, 3.267, 11.772], [5.988, 9.86, 14.593], [1.362, 8.056, 16.016], [4.143, 2.873, 14.999], [4.7, 0.151, 17.178], [6.963, 6.134, 8.058], [6.933, 4.547, 8.348], [10.138, 9.157, 10.585], [4.485, 0.013, 5.08], [8.56, 3.677, 10.326], [4.47, 0.942, 7.594], [4.868, 0.227, 13.867], [0.477, 1.61, 7.738], [4.698, 9.013, 7.143], [1.615, 8.083, 6.929], [10.211, 3.751, 14.95], [10.33, 5.962, 9.196], [4.222, 6.594, 6.423], [2.667, 1.306, 13.203], [1.202, 5.934, 11.672], [10.227, 4.294, 7.08], [6.672, 10.283, 8.457], [4.536, 8.792, 10.986], [5.803, 4.883, 11.807], [5.058, 1.201, 6.077], [8.772, 4.585, 12.7], [3.952, 9.093, 5.679], [10.16, 10.444, 9.589], [4.401, 7.62, 5.143], [2.312, 8.982, 5.72], [0.42, 6.954, 6.857], [5.56, 8.344, 14.8], [8.428, 6.353, 7.355], [2.924, 4.381, 9.194], [5.656, 6.439, 7.166], [10.161, 9.71, 12.104], [4.059, 3.789, 8.018], [3.391, 10.364, 13.327], [2.624, 9.303, 14.304], [7.389, 3.32, 9.288], [4.502, 2.638, 5.626], [7.608, 0.792, 7.558], [0.862, 3.185, 7.555], [8.03, 2.126, 8.43], [7.3, 7.817, 10.76], [3.509, 9.806, 16.552], [1.068, 6.473, 10.143], [9.959, 5.845, 7.596], [2.048, 3.235, 6.454], [8.708, 8.454, 10.33], [10.395, 0.1, 7.991], [6.829, 6.94, 9.464], [1.39, 3.783, 8.981], [3.802, 5.15, 5.822], [4.265, 9.486, 9.541], [3.584, 9.715, 11.892], [8.996, 0.065, 7.129], [4.712, 2.625, 12.427], [5.162, 3.533, 11.191], [0.916, 9.347, 7.73], [3.497, 2.683, 13.515], [6.083, 2.785, 10.118], [6.154, 8.925, 11.114], [6.688, 1.162, 6.242], [0.847, 8.092, 10.267], [2.917, 7.122, 7.338], [1.753, 4.84, 16.94], [3.21, 10.324, 20.691], [7.217, 7.547, 18.565], [1.001, 1.05, 20.526], [6.422, 0.339, 24.868], [2.589, 2.965, 16.551], [5.3, 10.099, 18.565], [8.352, 6.116, 23.228], [6.947, 4.766, 19.698], [6.076, 0.049, 16.15], [9.616, 4.075, 22.487], [9.25, 3.709, 17.606], [10.115, 0.358, 19.12], [9.202, 7.593, 19.091], [10.037, 9.773, 15.11], [3.385, 5.949, 17.888], [5.759, 6.479, 19.896], [-0.054, 2.523, 21.587], [4.95, 5.916, 23.738], [7.221, 3.805, 14.663], [5.239, 2.427, 21.96], [10.199, 0.917, 17.193], [3.263, 9.507, 23.696], [6.644, 10.337, 20.054], [10.021, 5.973, 21.924], [7.289, 7.694, 22.522], [6.258, 1.951, 20.13], [1.634, 2.628, 18.273], [3.98, 1.579, 17.598], [6.335, 4.917, 24.712], [8.796, 7.562, 21.141], [0.055, 7.617, 22.992], [5.182, 9.958, 23.678], [2.473, 8.46, 19.627], [4.253, 7.619, 18.813], [7.096, 2.782, 22.778], [5.879, 6.184, 21.913], [3.937, 5.239, 19.868], [3.062, 7.722, 21.309], [1.674, 2.579, 22.613], [6.272, 8.453, 20.839], [2.427, 0.651, 22.441], [5.748, 7.986, 23.848], [1.746, 6.67, 18.828], [8.435, 10.391, 16.625], [2.564, 6.74, 13.946], [6.068, 0.371, 22.061], [4.308, 4.203, 22.715], [8.647, 9.994, 20.307], [3.196, 6.647, 24.24], [2.738, 4.405, 21.342], [9.834, 5.783, 19.872], [2.771, 1.323, 19.328], [8.231, 9.373, 23.139], [9.575, 0.907, 22.583], [6.81, 3.312, 17.033], [8.587, 2.503, 24.818], [9.799, 6.424, 17.428], [1.523, 5.742, 22.206], [4.143, 1.393, 23.264], [0.374, 4.722, 18.475], [9.692, 9.121, 17.788], [7.865, 1.032, 23.699], [0.377, 8.772, 20.124], [9.877, 9.339, 21.969], [7.989, 4.158, 23.913], [1.754, 1.477, 15.569], [1.037, 3.946, 20.307], [9.26, 2.291, 19.882], [2.146, 7.775, 22.996], [1.141, 9.706, 22.744], [7.551, 3.048, 19.021], [6.14, 7.557, 16.646], [0.238, 3.357, 11.968], [3.72, 4.063, 10.586], [7.418, 10.019, 13.868], [5.672, 4.464, 15.98], [9.826, 7.581, 15.807], [1.725, 10.209, 18.409], [9.158, 0.263, 13.436], [7.803, 0.719, 18.306], [3.68, 5.775, 12.636], [3.793, 7.144, 16.193], [5.601, 5.819, 17.513], [8.548, 1.467, 15.265], [2.545, 4.027, 13.297], [9.912, 6.416, 14.265], [8.629, 1.863, 12.361], [0.422, 4.898, 13.257], [4.149, 4.146, 17.098], [8.69, 3.243, 15.794], [6.94, 6.05, 15.525], [7.477, 7.028, 12.158], [1.317, 10.272, 16.343], [7.919, 8.447, 16.108], [3.594, 2.523, 20.716], [5.015, 5.334, 14.142], [7.071, 5.564, 13.377]]}, "run_times": ["melt and quench of 2 cells with the learned potential PET-MAD, 64 runs (169 atoms): 2,537 to 5,374 s each on 4 vCPUs (AMD EPYC, Intel Xeon).", "r²SCAN relaxation, 128 runs (169 atoms): 93 to 1,081 s each on 16 vCPUs (AMD EPYC, Intel Xeon).", "HSE06 single point, 4 runs (169 atoms): 486 to 819 s each on 16 vCPUs (AMD EPYC, Intel Xeon)."]}